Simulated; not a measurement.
{"film": "Rh", "face": "Rh(111)", "precursor": "Rh(C2H4)2(acac)", "co_reactants": ["N2O"], "abbreviations": {"Hacac": "acetylacetone (enol), C5H8O2", "acac": "acetylacetonate, C5H7O2"}, "about": "A calculated cycle of thermal atomic layer deposition (ALD), in growth on one face of the film itself, so it says nothing of nucleation on another material. Its values are calculated, and use a measurement only where they say so. The precursor and the process may never have been tried, and volatility wasn't calculated. * marks an adsorbed species, (g) a gas and (s) a solid. Formulas show which atoms are joined, and no multiple bonds.", "caveat": "In rev-vdW-DF2's tests of this slab with Cl, CO and an adatom, a finer k-mesh than the energies' moved an energy of adsorption by up to 0.01 eV (0.6%), a wider cell (where the site was the same) by 0.04 eV (2.1%), and more held layers by 0.06 eV (3.0%), where the percentages are of those energies' mean size. The clean slab has no moment in rev-vdW-DF2, but r²SCAN+rVV10 has a magnetic state that is 3 meV an atom lower, which isn't used.", "series": ["Thermal ALD on Rh(111) with N2O, in which the metal's precursor changes", "Thermal ALD on Rh(111) from Rh(C2H4)2(acac), in which the co-reactant changes", "Thermal ALD from Rh(C2H4)2(acac) and N2O, in which the film or its face changes"], "conditions": "Rh(C2H4)2(acac) at 10 Pa for 2 s, then N2O at 100 Pa for 10 s, each followed by 5 s in vacuum.", "method": {"slab": "The slab was cut from the crystal at rev-vdW-DF2's lattice (a = 3.811 Å), and is 6.6 Å thick, with its lowest 50% of atoms held.", "dft": "Plane-wave PAW DFT in our DFT code. Each adsorbed fragment and each step was calculated alone on a slab about 11 to 14 Å wide. Learned potentials proposed poses and paths, and rev-vdW-DF2 gave the structures and the adsorbates' harmonic vibrations. r²SCAN+rVV10, optB88-vdW and RPBE are single points on those. optB88-vdW is close kin to rev-vdW-DF2, so their agreement shows little. RPBE has no dispersion, and can leave a molecule unbound on those structures, which acts as a false barrier to its landing, so its kinetics means little for bulky precursors.", "network": "The steps were listed by rule: the loss of each ligand, the scissions of small fragments, chosen transfers of H and of ligands, and the ways to volatile products. A step outside that list may be faster. A metal complex or silane that any of our cycles doses is taken only in the pose in which it lands, even where a step makes it on the face. Some have a form that is lower by 0.2 to about 2 eV, so such a step can be far too slow. A larger ligand breaks down only by the one or two routes that a rough search with the learned potential PET-MAD found easiest, and takes H in one order. That choice matters: for one Ru precursor, adding other cycles' carbon fragments cut the growth 7 to 600 times, and the precursor's own deposition thousands of times.", "rates": "Harmonic transition-state theory, on the adsorbates' own modes less a saddle's lowest, with those under 50 cm⁻¹ raised to that, and ideal gases with their full entropy. There's no tunnelling, and equivalent paths count once. Diffusion and a molecule's landing in its adsorbed state are assumed to have no barrier. An atom joins or leaves a solid, with no barrier, as a bare adatom. On a flat face a lone one usually lies well above the solid, so the last ligand may leave more easily at a real step or island. A metal atom can also do so with one of the face's O, as at a kink, and in a further run with one halogen. Either can give etching, which may or may not be real. Where DFT's layers of a compound film's own elements, or of Al or Zn, gather into islands, atoms also pass straight between those and the solids, which can speed etching as well as growth, though a step's values are a lone adatom's. Other atoms first have to leave theirs.", "simulation": "Our own mean-field rate equations, with 15 sites a nm² and nothing fitted to measurements, ran from the clean face for up to 100 cycles. Residues can go on building up for thousands, so even a growth that isn't marked as still changing may later fall, or stop. By-products never return, one with a metal, Si or B but no C or H leaves no faster than its vapour pressure in that functional allows (where it isn't also a reactant, and the calculated solids and 100 Pa of O2 can make it up; RPBE's is often many powers of ten above the others', and can give false etching), and the face keeps its structure. In a cycle, residues stay on top and block the face, and a solid that their chemical potentials favour is only noted. The precursor was also run by itself, on the steps that all its cycles on this face share, and once more with its metal's carbides, nitrides, oxides and phosphides free to grow and one atomic layer of the film within reach. Any carbon of its own can also become graphite, with no barrier, in a third such run, and in no other. In those three its own O, and its N except on a nitride, are crowded as its other fragments are. No other solid has a surface of its own, so the model can miss the growth of an oxide that ends a real window. The cycles ended sooner only where they repeated exactly, or were very slow to integrate. Any others are marked as still changing if their deposit varied by over 5% plus 0.005 atoms a nm² in the last 30, unless they swing. A swing's mean can depend on the time steps. Bare foreign adatoms that are under 1e-20 a site name no solid, unless the face also holds islands of them, or bare carbon chains.", "crowding": "A fragment's binding weakens as in DFT's layers of it, or of one with the same two or more atoms other than H, and steeply beyond the densest, which a small cell can make too sharp for a large ligand. Any other, and NH3, is raised by the layer's spreading pressure times its van der Waals footprint, and if it's volatile by at most its binding. Any attraction in DFT's layers is left out, unless single atoms gather into islands. A gas with a calculated vapour pressure counts as volatile above 1e-4 Pa, a sharp switch that can itself start or stop the growth. Only this cycle's own layers lend their curves, so another cycle on this face may crowd the same fragment differently. A molecule that may lie on top of the layer takes almost no room, so one that evaporates slowly can pile up past a layer. A metal complex's saddle is raised as its reactants are, and any other by the mean of its two sides. There are no hydrogen bonds between unlike species, so NH3 and H2O are hindered too much. In 5678 of our rev-vdW-DF2 calculations of a fragment or a saddle in a layer of another, made after this rule was chosen, the mean rise was 0.52 eV, and 0.80 eV by this rule, whose mean error was 0.50 eV (77% of the rises' mean size). 40% of those layers were of O, CO, Cl or F, and 75% on pure metals. A full layer can jam, since a step's products need their whole size in it, which can give a false lack of growth. Growth can be very sensitive to those sizes: making one residue 7% smaller cut one cycle's a hundredfold, and giving fragments that differ only in H their own sizes, in place of one, moved some onsets by over 200 K, in several functionals alike. The model also assumes that H crowds only H, that bare metal atoms crowd only each other, that a co-reactant's own O, N, halogen, Si, B, Al or Zn species crowd only each other (but for O beside a halide or oxide precursor), and that all the rest crowd each other. In DFT's layers those groups do crowd each other. The assumption stands in for a real layer's defects and for reactions on top of it, so the groups' amounts can add up to more than a real face holds. One further run has a single group. Where a layer was calculated in two cells, and its lone fragment binds more strongly in the wider one than in the narrower, that gain is left out, as is any smaller repulsion."}, "checks_against_measurements": ["This model missed our pass mark against published processes (70% of each outcome right, and temperatures within 50 K, better than guessing their median and 75% in order). So did an earlier version, whose cases guided its changes. It ran at its own doses, on flat faces, and is fitted to no case, but wasn't built blind to any. Growth counted, self-limited or not, at any temperature that the paper tried, unless one foreign solid stayed favoured. The figures are rev-vdW-DF2's. Its new cases are too few for a pass. Of 6 processes that grew the metal, it grew it in 3, but all of those are just old cases with one more dose. In 6 that grew an oxide or a nitride, it grew no metal, but nothing else either. For 7 precursors, its temperatures of decomposition were a mean 219 K from the published ones (42% of the absolute temperature; +162 K with its sign), or 120 K (23%; +40 K) if their carbon can become graphite, against 85 K for guessing their median. Many of the published ones are only upper bounds, and one is disputed. On the old cases, which are no test of the changes, it grew the metal in 19 of the 24 that did (RPBE in 4, and rev-vdW-DF2 in 2 if every adsorbate crowds every other), and wrongly in 3 of the 11 that didn't. It was off by 78 K (16%; +58 K) in 18 lowest reported temperatures of growth, against 47 K for guessing, and by 267 K (50%; +255 K) in 8 of decomposition, or 126 K (24%; +37 K) with graphite, against 86 K. Temperatures outside 50 to 650 °C count as those ends, and without graphite 9 of the 15 precursors didn't decompose below 650 °C. Most of the processes that grew the metal burn the ligands of Ru, Rh or Ir, and none confirms the model's growth from a chloride, or of a silicide or an aluminide.", "Against the tabulated enthalpies of 26 whole reactions of 12 precursors (halides, carbonyls and RuO₄), for each molecule of precursor, the mean absolute error was 1.57 eV (47% of the mean size) in rev-vdW-DF2, 1.59 (47%) in r²SCAN+rVV10, 1.94 (57%) in optB88-vdW and 1.76 (52%) in RPBE. Every one was too far uphill in every method, so the methods' spread doesn't show this error. VASP repeated three of them in all but RPBE, and was a further 0.05 to 0.36 eV uphill (2% to 13% of the error). In rev-vdW-DF2, 93 differences between them of over 0.3 eV (5.1 on average) were 15% off, and 95% had the right sign. So rev-vdW-DF2 missed our pass mark (0.5 eV and 15%). For 3 that burn two precursors' ligands, the mean absolute error was 5.53 eV (8.9% of the mean size) in rev-vdW-DF2, 4.46 (7.1%) in r²SCAN+rVV10, 5.67 (9.1%) in optB88-vdW and 4.88 (7.8%) in RPBE. So rev-vdW-DF2 missed our pass mark (the same).", "Against 15 barriers of small molecules on Ru, Rh, Ir and NiAl, derived from measurements (three are those of functionals that match molecular beams, one of them RPBE), the mean absolute error was 0.41 eV (46% of the mean size) in rev-vdW-DF2, 0.50 (55%) in r²SCAN+rVV10, 0.35 (39%) in optB88-vdW and 0.16 (18%) in RPBE. On average rev-vdW-DF2 put the 7 from the gas 0.56 eV (77%) too low, the 5 splittings on the surface 0.29 eV (31%) too low and the 3 recombinations 0.28 eV (22%) too high. In rev-vdW-DF2, 29 differences between them of over 0.2 eV (0.87 on average) were 58% off, and 86% had the right sign. So rev-vdW-DF2 missed our pass mark (0.2 eV and 25%, with differences under 50% off and 85% right in sign). RPBE met it. Trends between faces are barely tested. No measured case had a halogen, a precursor or a large ligand, or was on Mo or a silicide.", "Against 9 binding energies of H, O and small molecules on Ru, Rh and Ir, derived from measurements, the mean absolute error was 0.33 eV (29% of the mean size) in rev-vdW-DF2, 0.49 (43%) in r²SCAN+rVV10, 0.33 (29%) in optB88-vdW and 0.29 (25%) in RPBE. In rev-vdW-DF2, all of them were too strong. RPBE's error is mostly that of NH₃ and two alkanes, which it binds too weakly or not at all. In rev-vdW-DF2, 7 differences between them of over 0.2 eV (0.61 on average) were 25% off, and 100% had the right sign. So rev-vdW-DF2 missed our pass mark (0.2 eV and 25%, with differences under 50% off and 85% right in sign). Trends between faces are barely tested. No measured case had a halogen, a precursor or a large ligand, or was on Mo or a compound."], "this_network": {"fragments": 74, "steps": {"with a saddle": 134, "with an estimated top": 3, "left out for want of a value": 1}, "layers": 18, "left_out": ["CH2* + O* → CH* + OH*"]}, "how_steps_are_given": "Each functional's list is the reaction energy and the barrier (electronic, in eV), and log10 of the rate constant per second at 200, 300 and 400 °C. All are for the bare face, and count from reactants that lie apart, so crowding changes them. A rate is the constant times each reactant's coverage, and a landing's is for one site at its dose's pressure. The bonds and the prefactor are rev-vdW-DF2's, and the prefactor goes with the electronic barrier at 300 °C. The lists of fastest steps rank only scissions, chosen transfers and desorption, and not additions or most other reverse steps, which may be faster.", "cycle": {"simulation": "rev-vdW-DF2's at 350 °C", "outcome": "self-limited growth", "its last cycle's balance for each Rh atom, to two figures, without traces but with side reactions, which an endless supply of gas can make huge": "Rh(C2H4)2(acac)(g) + 8.7 N2O(g) → Rh(s) + 1.4 C2H4(g) + 4 CO2(g) + 0.12 HCN(g) + 2 CO(g) + 4 H2(g) + 8.5 N2(g) + 0.17 NO(g) + 0.55 H2O(g)", "route": "One closed route along that cycle's net flows, for one unit of Rh. Others run beside it, so its net reaction needn't be the balance.", "net": {"reaction": "Rh(C2H4)2(acac)(g) + 8 N2O(g) → Rh(s) + 2 C2H4(g) + 5 CO2(g) + 7/2 H2(g) + 8 N2(g)", "electronic energy, and free energy at 200, 300 and 400 °C with each gas at 1 bar, in eV": {"rev-vdW-DF2": [-17.08, -24.55, -25.87, -27.21], "r²SCAN+rVV10": [-17.47, -24.94, -26.26, -27.59], "optB88-vdW": [-17.83, -25.3, -26.62, -27.95], "RPBE": [-18.37, -25.84, -27.16, -28.5]}, "agreement": "The functionals agree on the sign at 300 °C, where they differ by up to 1.29 eV, or 5% of its mean size.", "by_other_methods": {"about": "Enthalpy at 298 K, partly from measurement. The gases and the solid's free atoms are in each method, in Gaussians, with rev-vdW-DF2's vibrations. The atoms condense by their elements' measured enthalpies of sublimation (CRC Handbook, 2000), and a compound forms from its elements in rev-vdW-DF2. It has no spin–orbit coupling, whose lowering of a heavy atom would put deposition further downhill. No rate or simulation uses it. Against the tabulated enthalpies of 12 reductions of gaseous halides and oxides by H₂, the mean absolute error was 0.46 eV (20% of the mean size) in ωB97M-V, 0.55 (23%) in ωB97M(2) and 0.35 (15%) in CCSD(T). So ωB97M-V missed our pass mark (0.5 eV and 15%). On the 26 reactions by which the slabs' methods were checked, the mean absolute error was 0.72 eV (21% of the mean size) in ωB97M-V, 0.85 (25%) in ωB97M(2) and 0.32 (9.4%) in CCSD(T). On the 3 that burn ligands, the mean absolute error was 1.68 eV (2.7% of the mean size) in ωB97M-V, 1.68 (2.7%) in ωB97M(2) and 0.32 (2.1%) in CCSD(T) (on the 1 that gave a value). No scored case had Rh or Ir.", "enthalpy_at_25_°C_eV": {"CCSD(T)": -23.74, "ωB97M-V": -23.89, "ωB97M(2)": -23.25}}}, "doses": [{"dose": "Rh(C2H4)2(acac)", "sum": "Rh(C2H4)2(acac)(g) + 2 O* → Rh(s) + 2 C2H4(g) + 2 CO2(g) + 7/2 H2(g) + C2* + C*", "steps": [{"step": "Rh(C2H4)2(acac)(g) → Rh(C2H4)2(acac)*", "rev-vdW-DF2": [-2.46, 0.0, 3.7, 3.7, 3.6], "r²SCAN+rVV10": [-3.12, 0.0, 3.7, 3.7, 3.6], "optB88-vdW": [-2.48, 0.0, 3.7, 3.7, 3.6], "RPBE": [0.47, 0.47, -8.3, -7.4, -6.8]}, {"step": "Rh(C2H4)2(acac)* → Rh(CH3C(O)CHC(CH2)O)(C2H4)2* + H*", "rev-vdW-DF2": [-0.34, 0.45, 9.5, 10.1, 10.5], "r²SCAN+rVV10": [-0.42, 0.39, 10.1, 10.6, 10.9], "optB88-vdW": [-0.22, 0.54, 8.4, 9.2, 9.8], "RPBE": [-0.2, 0.55, 8.3, 9.1, 9.7], "bonds_at_the_saddle": "C–H 1.40 Å", "log10_prefactor": 14.0}, {"step": "Rh(CH3C(O)CHC(CH2)O)(C2H4)2* → Rh(C2H4)2* + CH3C(O)CHC(CH2)O*", "rev-vdW-DF2": [0.05, 0.43, 9.0, 9.8, 10.4], "r²SCAN+rVV10": [0.03, 0.37, 9.6, 10.3, 10.8], "optB88-vdW": [0.04, 0.36, 9.7, 10.4, 10.9], "RPBE": [-0.23, 0.31, 10.2, 10.8, 11.2], "bonds_at_the_saddle": "Rh–O 2.47 Å", "log10_prefactor": 13.6}, {"step": "CH3C(O)CHC(CH2)O* → CH2C(O)CHC(CH2)O* + H*", "rev-vdW-DF2": [-0.4, 0.26, 10.7, 10.9, 11.1], "r²SCAN+rVV10": [-0.52, 0.2, 11.3, 11.4, 11.6], "optB88-vdW": [-0.29, 0.39, 9.3, 9.8, 10.2], "RPBE": [-0.12, 0.52, 7.9, 8.7, 9.2], "bonds_at_the_saddle": "C–H 1.44 Å", "log10_prefactor": 13.2}, {"step": "CH2C(O)CHC(CH2)O* → CH2C(O)CHC(CH)O* + H*", "rev-vdW-DF2": [0.54, 1.13, 3.2, 5.1, 6.4], "r²SCAN+rVV10": [0.63, 1.24, 2.0, 4.1, 5.5], "optB88-vdW": [0.62, 1.2, 2.4, 4.4, 5.8], "RPBE": [0.38, 0.99, 4.7, 6.3, 7.4], "bonds_at_the_saddle": "C–H 1.58 Å", "log10_prefactor": 15.0}, {"step": "CH2C(O)CHC(CH)O* → CH2C(O)CHCO* + CH*", "rev-vdW-DF2": [-0.68, 0.52, 7.8, 8.7, 9.4], "r²SCAN+rVV10": [-0.86, 0.52, 7.8, 8.7, 9.4], "optB88-vdW": [-0.59, 0.6, 7.0, 8.1, 8.8], "RPBE": [-0.45, 0.65, 6.4, 7.6, 8.4], "bonds_at_the_saddle": "C–C 1.82 Å", "log10_prefactor": 13.3}, {"step": "Rh(C2H4)2* → Rh(C2H4)* + C2H4*", "rev-vdW-DF2": [-0.11, 0.09, 11.3, 11.4, 11.5], "r²SCAN+rVV10": [-0.08, 0.11, 11.2, 11.4, 11.5], "optB88-vdW": [-0.11, 0.11, 11.2, 11.3, 11.4], "RPBE": [-0.23, 0.16, 10.7, 10.9, 11.1], "bonds_at_the_saddle": "Rh–C 2.60 Å", "log10_prefactor": 12.3}, {"step": "CH2C(O)CHCO* → CH2C(CH)O* + CO*", "rev-vdW-DF2": [-0.26, 0.82, 5.4, 6.9, 7.9], "r²SCAN+rVV10": [-0.28, 0.91, 4.4, 6.1, 7.3], "optB88-vdW": [-0.23, 0.81, 5.5, 7.0, 8.0], "RPBE": [-0.44, 0.6, 7.7, 8.8, 9.6], "bonds_at_the_saddle": "C–C 1.83 Å", "log10_prefactor": 14.1}, {"step": "CH2C(CH)O* → CH2C(C)O* + H*", "rev-vdW-DF2": [-0.1, 0.45, 10.3, 10.9, 11.4], "r²SCAN+rVV10": [-0.17, 0.56, 9.1, 10.0, 10.6], "optB88-vdW": [-0.02, 0.47, 10.1, 10.8, 11.3], "RPBE": [-0.04, 0.23, 12.6, 12.9, 13.1], "bonds_at_the_saddle": "C–H 1.55 Å", "log10_prefactor": 14.9}, {"step": "CH2C(C)O* → CH2CO* + C*", "rev-vdW-DF2": [-0.29, 0.55, 8.4, 9.3, 10.0], "r²SCAN+rVV10": [-0.39, 0.65, 7.3, 8.5, 9.3], "optB88-vdW": [-0.27, 0.54, 8.5, 9.4, 10.1], "RPBE": [-0.27, 0.39, 10.1, 10.8, 11.2], "bonds_at_the_saddle": "C–C 1.99 Å", "log10_prefactor": 14.2}, {"step": "Rh(C2H4)* → Rh* + C2H4*", "rev-vdW-DF2": [0.35, 0.52, 6.8, 7.7, 8.4], "r²SCAN+rVV10": [0.32, 0.46, 7.4, 8.2, 8.8], "optB88-vdW": [0.35, 0.52, 6.7, 7.7, 8.3], "RPBE": [0.61, 0.83, 3.4, 4.9, 6.0], "bonds_at_the_saddle": "Rh–C 2.78 Å", "log10_prefactor": 12.3}, {"step": "CH2CO* → CHCO* + H*", "rev-vdW-DF2": [-0.17, 0.5, 9.6, 10.3, 10.8], "r²SCAN+rVV10": [-0.14, 0.56, 8.9, 9.7, 10.3], "optB88-vdW": [-0.12, 0.55, 9.0, 9.8, 10.4], "RPBE": [-0.26, 0.4, 10.6, 11.2, 11.6], "bonds_at_the_saddle": "C–H 1.54 Å", "log10_prefactor": 14.7}, {"step": "CHCO* → CO* + CH*", "rev-vdW-DF2": [-1.19, 0.24, 11.0, 11.4, 11.7], "r²SCAN+rVV10": [-1.33, 0.2, 11.4, 11.8, 12.0], "optB88-vdW": [-1.13, 0.32, 10.1, 10.7, 11.0], "RPBE": [-1.11, 0.31, 10.2, 10.8, 11.1], "bonds_at_the_saddle": "C–C 1.59 Å", "log10_prefactor": 13.5}, {"step": "C2H4* → C2H4(g)", "times": "2", "rev-vdW-DF2": [1.26, 1.26, 3.3, 5.4, 6.9], "r²SCAN+rVV10": [1.49, 1.49, 0.7, 3.3, 5.1], "optB88-vdW": [1.23, 1.23, 3.6, 5.7, 7.2], "RPBE": [0.51, 0.51, 11.2, 12.0, 12.5], "log10_prefactor": 16.5}, {"step": "CO* + O* → CO2*", "times": "2", "rev-vdW-DF2": [0.95, 1.43, -2.1, 0.6, 2.5], "r²SCAN+rVV10": [1.12, 1.54, -3.2, -0.3, 1.7], "optB88-vdW": [0.86, 1.39, -1.6, 1.0, 2.9], "RPBE": [0.38, 1.36, -1.2, 1.3, 3.1], "bonds_at_the_saddle": "O–C 1.78 Å", "log10_prefactor": 13.2}, {"step": "CO2* → CO2(g)", "times": "2", "rev-vdW-DF2": [0.17, 0.17, 12.3, 12.4, 12.5], "r²SCAN+rVV10": [0.27, 0.27, 11.3, 11.6, 11.8], "optB88-vdW": [0.23, 0.23, 11.7, 11.9, 12.1], "RPBE": [-0.11, 0.0, 13.0, 13.1, 13.1], "log10_prefactor": 14.0}, {"step": "2 CH* → C2H2*", "rev-vdW-DF2": [0.46, 1.14, 0.6, 2.8, 4.3], "r²SCAN+rVV10": [0.57, 1.21, -0.1, 2.1, 3.7], "optB88-vdW": [0.4, 1.13, 0.7, 2.9, 4.4], "RPBE": [0.4, 1.13, 0.8, 2.9, 4.4], "bonds_at_the_saddle": "C–C 2.31 Å", "log10_prefactor": 12.8}, {"step": "C2H2* → CHC* + H*", "rev-vdW-DF2": [0.27, 0.97, 4.6, 6.2, 7.3], "r²SCAN+rVV10": [0.17, 0.93, 5.1, 6.6, 7.7], "optB88-vdW": [0.4, 1.09, 3.3, 5.1, 6.4], "RPBE": [0.39, 1.09, 3.3, 5.1, 6.4], "bonds_at_the_saddle": "C–H 1.61 Å", "log10_prefactor": 14.7}, {"step": "CHC* → C2* + H*", "rev-vdW-DF2": [0.56, 1.32, 0.6, 2.9, 4.5], "r²SCAN+rVV10": [0.49, 1.31, 0.7, 2.9, 4.5], "optB88-vdW": [0.6, 1.36, 0.2, 2.6, 4.2], "RPBE": [0.59, 1.35, 0.3, 2.6, 4.2], "bonds_at_the_saddle": "C–H 1.63 Å", "log10_prefactor": 14.5}, {"step": "2 H* → H2*, with no saddle by assumption", "times": "7/2", "note": "Many starts of H2* fell apart as they relaxed on the learned potential PET-MAD, so the simulation lets it split and rejoin with no saddle, beside any path that has one. DFT didn't test that.", "reaction_energy_eV": {"rev-vdW-DF2": 0.57, "r²SCAN+rVV10": 0.62, "optB88-vdW": 0.53, "RPBE": 0.53}}, {"step": "H2* → H2(g)", "times": "7/2", "rev-vdW-DF2": [0.47, 0.47, 9.4, 10.2, 10.7], "r²SCAN+rVV10": [0.65, 0.65, 7.4, 8.6, 9.3], "optB88-vdW": [0.39, 0.39, 10.3, 10.9, 11.3], "RPBE": [0.22, 0.22, 12.0, 12.3, 12.6], "log10_prefactor": 14.3}, {"step": "Rh* → Rh(s)", "reaction_energy_eV": {"rev-vdW-DF2": -1.55, "r²SCAN+rVV10": -1.62, "optB88-vdW": -1.47, "RPBE": -1.36}}]}, {"dose": "N2O", "sum": "8 N2O(g) + C2* + C* → 3 CO2(g) + 8 N2(g) + 2 O*", "steps": [{"step": "N2O(g) → N2O*", "times": "8", "rev-vdW-DF2": [-0.6, 0.0, 5.1, 5.0, 5.0], "r²SCAN+rVV10": [-0.79, 0.0, 5.1, 5.0, 5.0], "optB88-vdW": [-0.57, 0.0, 5.1, 5.0, 5.0], "RPBE": [0.22, 0.22, -0.8, -0.3, 0.1]}, {"step": "N2O* → N2* + O*", "times": "8", "rev-vdW-DF2": [-2.52, 0.21, 11.7, 12.1, 12.3], "r²SCAN+rVV10": [-2.7, 0.24, 11.3, 11.8, 12.1], "optB88-vdW": [-2.65, 0.1, 12.8, 13.0, 13.1], "RPBE": [-2.58, 0.17, 12.1, 12.4, 12.6], "bonds_at_the_saddle": "N–O 1.54 Å", "log10_prefactor": 13.9}, {"step": "C2* + O* → CCO*", "rev-vdW-DF2": [-0.94, 1.74, -5.4, -2.2, 0.1], "r²SCAN+rVV10": [-0.73, 1.91, -7.2, -3.7, -1.2], "optB88-vdW": [-1.03, 1.75, -5.5, -2.2, 0.0], "RPBE": [-1.34, 1.74, -5.4, -2.2, 0.1], "bonds_at_the_saddle": "C–O 1.86 Å", "log10_prefactor": 13.1}, {"step": "CCO* → CO* + C*", "rev-vdW-DF2": [-0.75, 0.52, 7.6, 8.5, 9.1], "r²SCAN+rVV10": [-0.97, 0.41, 8.7, 9.4, 9.9], "optB88-vdW": [-0.66, 0.58, 6.9, 7.9, 8.6], "RPBE": [-0.54, 0.6, 6.7, 7.7, 8.5], "bonds_at_the_saddle": "C–C 1.84 Å", "log10_prefactor": 13.0}, {"step": "N2* → N2(g)", "times": "8", "rev-vdW-DF2": [0.64, 0.64, 9.1, 10.1, 10.8], "r²SCAN+rVV10": [0.76, 0.76, 7.8, 9.0, 9.9], "optB88-vdW": [0.63, 0.63, 9.2, 10.2, 10.9], "RPBE": [0.21, 0.21, 13.0, 13.1, 13.1], "log10_prefactor": 15.7}, {"step": "C* + O* → CO*", "times": "2", "rev-vdW-DF2": [-0.96, 1.84, -6.1, -2.7, -0.3], "r²SCAN+rVV10": [-0.79, 2.03, -8.2, -4.4, -1.8], "optB88-vdW": [-1.0, 1.84, -6.1, -2.7, -0.3], "RPBE": [-1.24, 1.8, -5.7, -2.4, 0.0], "bonds_at_the_saddle": "C–O 1.86 Å", "log10_prefactor": 13.5}, {"step": "CO* + O* → CO2*", "times": "3", "values": "as above"}, {"step": "CO2* → CO2(g)", "times": "3", "values": "as above"}]}]}, "competing_reactions": {"fastest_steps_of_each_reactant_and_ligand": {"Rh(C2H4)2(acac)*": [{"step": "Rh(C2H4)2(acac)* → Rh(CH3C(O)CHC(CH2)O)(C2H4)2* + H*", "values": "as above"}, {"step": "Rh(C2H4)2(acac)* → Rh(C2H4)(acac)* + C2H4*", "note": "Its top is the highest of several saddles.", "rev-vdW-DF2": [-0.13, 0.38, 9.3, 10.0, 10.4], "r²SCAN+rVV10": [-0.14, 0.44, 8.7, 9.4, 10.0], "optB88-vdW": [-0.09, 0.43, 8.8, 9.6, 10.1], "RPBE": [-0.2, 0.51, 8.0, 8.9, 9.5], "bonds_at_the_saddle": "Rh–C 2.12 Å", "log10_prefactor": 13.3}, {"step": "Rh(C2H4)2(acac)* → Rh(C2H4)2* + acac*", "rev-vdW-DF2": [0.0, 0.45, 9.1, 9.9, 10.5], "r²SCAN+rVV10": [0.02, 0.56, 7.9, 8.9, 9.7], "optB88-vdW": [0.07, 0.45, 9.0, 9.9, 10.5], "RPBE": [-0.17, 0.38, 9.8, 10.5, 11.0], "bonds_at_the_saddle": "Rh–O 2.90 Å", "log10_prefactor": 13.9}, {"step": "Rh(C2H4)2(acac)* → Rh(C2H4)2(acac)(g)", "rev-vdW-DF2": [2.46, 2.46, -6.2, -1.6, 1.6], "r²SCAN+rVV10": [3.12, 3.12, -13.2, -7.4, -3.3], "optB88-vdW": [2.48, 2.48, -6.4, -1.8, 1.4], "RPBE": [-0.47, 0.0, 13.0, 13.1, 13.1], "log10_prefactor": 20.0}], "N2O*": [{"step": "N2O* → N2* + O*", "values": "as above"}, {"step": "N2O* → N2O(g)", "rev-vdW-DF2": [0.6, 0.6, 10.1, 11.2, 11.9], "r²SCAN+rVV10": [0.79, 0.79, 8.1, 9.5, 10.5], "optB88-vdW": [0.57, 0.57, 10.4, 11.4, 12.1], "RPBE": [-0.22, 0.0, 13.0, 13.1, 13.1], "log10_prefactor": 16.5}, {"step": "N2O* → NO* + N*", "rev-vdW-DF2": [-1.91, 0.2, 10.8, 11.1, 11.3], "r²SCAN+rVV10": [-2.05, 0.16, 11.2, 11.4, 11.6], "optB88-vdW": [-1.86, 0.19, 10.8, 11.1, 11.3], "RPBE": [-1.74, 0.37, 8.9, 9.6, 10.0], "bonds_at_the_saddle": "N–N 1.62 Å", "log10_prefactor": 12.8}], "C2H4*": [{"step": "C2H4* → CH2CH* + H*", "rev-vdW-DF2": [-0.07, 0.45, 9.0, 9.5, 9.9], "r²SCAN+rVV10": [-0.17, 0.44, 9.0, 9.6, 10.0], "optB88-vdW": [0.08, 0.56, 7.8, 8.6, 9.1], "RPBE": [0.13, 0.62, 7.2, 8.1, 8.7], "bonds_at_the_saddle": "C–H 1.61 Å", "log10_prefactor": 13.5}, {"step": "C2H4* → C2H4(g)", "values": "as above"}, {"step": "C2H4* → 2 CH2*", "rev-vdW-DF2": [0.23, 1.23, 0.4, 2.6, 4.1], "r²SCAN+rVV10": [0.11, 1.25, 0.2, 2.4, 3.9], "optB88-vdW": [0.42, 1.32, -0.6, 1.7, 3.4], "RPBE": [0.47, 1.39, -1.3, 1.1, 2.8], "bonds_at_the_saddle": "C–C 1.97 Å", "log10_prefactor": 13.4}], "acac*": [{"step": "acac* → CH3C(O)CHC(CH2)O* + H*", "rev-vdW-DF2": [-0.29, 0.39, 10.5, 11.1, 11.4], "r²SCAN+rVV10": [-0.41, 0.32, 11.2, 11.6, 11.9], "optB88-vdW": [-0.25, 0.46, 9.8, 10.4, 10.9], "RPBE": [-0.26, 0.43, 10.1, 10.7, 11.2], "bonds_at_the_saddle": "C–H 1.42 Å", "log10_prefactor": 14.5}, {"step": "acac* + O* → CH3C(O)CHC(CH2)O* + OH*", "rev-vdW-DF2": [0.0, 1.11, 3.2, 5.0, 6.3], "r²SCAN+rVV10": [-0.12, 1.1, 3.3, 5.1, 6.4], "optB88-vdW": [0.01, 1.17, 2.5, 4.4, 5.8], "RPBE": [0.04, 1.17, 2.6, 4.5, 5.9], "bonds_at_the_saddle": "C–H 1.43 Å, H–O 1.35 Å", "log10_prefactor": 14.8}]}, "the_precursor_alone": {"about": "One dose and purge of the precursor on the clean face at 400 °C, in rev-vdW-DF2's simulation.", "gases_given_off_less_taken_up_per_nm2": {"H2(g)": 11, "CO(g)": 4.7, "C2H4(g)": 3.1, "Rh(C2H4)2(acac)(g)": -2.4, "C2H2(g)": 0.052, "CH2CO(g)": 0.022}, "left_on_each_nm2": {"C2*": 4.1, "C*": 1.8, "CHC*": 0.056}, "one_of_its_routes": "Rh(C2H4)2(acac)(g) → Rh(s) + 2 C2H4(g) + 2 CO(g) + 7/2 H2(g) + 3/2 C2*", "steps": [{"step": "Rh(C2H4)2(acac)(g) → Rh(C2H4)2(acac)*", "values": "as above"}, {"step": "Rh(C2H4)2(acac)* → Rh(C2H4)2* + acac*", "values": "as above"}, {"step": "acac* → CH3C(O)CHC(CH2)O* + H*", "values": "as above"}, {"step": "CH3C(O)CHC(CH2)O* → CH2C(O)CHC(CH2)O* + H*", "values": "as above"}, {"step": "CH2C(O)CHC(CH2)O* → CH2C(O)CHC(CH)O* + H*", "values": "as above"}, {"step": "CH2C(O)CHC(CH)O* → CH2C(O)CHCO* + CH*", "values": "as above"}, {"step": "Rh(C2H4)2* → Rh(C2H4)* + C2H4*", "values": "as above"}, {"step": "CH2C(O)CHCO* → CH2C(CH)O* + CO*", "values": "as above"}, {"step": "CH2C(CH)O* → CH2C(C)O* + H*", "values": "as above"}, {"step": "CH2C(C)O* → CH2CO* + C*", "values": "as above"}, {"step": "Rh(C2H4)* → Rh* + C2H4*", "values": "as above"}, {"step": "CH2CO* → CHCO* + H*", "values": "as above"}, {"step": "CHCO* → CO* + CH*", "values": "as above"}, {"step": "C2H4* → C2H4(g)", "times": "2", "values": "as above"}, {"step": "CO* → CO(g)", "times": "2", "rev-vdW-DF2": [2.1, 2.1, -5.7, -1.9, 0.7], "r²SCAN+rVV10": [2.3, 2.3, -7.8, -3.7, -0.8], "optB88-vdW": [2.0, 2.0, -4.6, -1.0, 1.5], "RPBE": [1.58, 1.58, -0.2, 2.7, 4.6], "log10_prefactor": 16.6}, {"step": "CH* → C* + H*", "times": "1/2", "rev-vdW-DF2": [0.28, 1.03, 3.5, 5.2, 6.4], "r²SCAN+rVV10": [0.17, 0.98, 3.9, 5.6, 6.8], "optB88-vdW": [0.35, 1.09, 2.8, 4.6, 5.9], "RPBE": [0.37, 1.1, 2.7, 4.5, 5.9], "bonds_at_the_saddle": "C–H 1.61 Å", "log10_prefactor": 14.2}, {"step": "CH* + C* → CHC*", "times": "3/2", "rev-vdW-DF2": [0.45, 1.33, -1.1, 1.3, 3.1], "r²SCAN+rVV10": [0.57, 1.42, -2.1, 0.5, 2.4], "optB88-vdW": [0.45, 1.31, -1.0, 1.5, 3.2], "RPBE": [0.42, 1.3, -0.8, 1.6, 3.3], "bonds_at_the_saddle": "C–C 2.29 Å", "log10_prefactor": 13.0}, {"step": "CHC* → C2* + H*", "times": "3/2", "values": "as above"}, {"step": "2 H* → H2*, with no saddle by assumption", "times": "7/2", "values": "as above"}, {"step": "H2* → H2(g)", "times": "7/2", "values": "as above"}, {"step": "Rh* → Rh(s)", "values": "as above"}]}, "by_thermodynamics": {"about": "Each reactant's most favourable overall reaction by itself or with the film, whatever its rate, among the calculated solids and this network's gases, by rev-vdW-DF2's free energy at 300 °C.", "Rh(C2H4)2(acac)": {"reaction": "Rh(C2H4)2(acac)(g) → Rh(s) + 17/4 C(s) + CO2(g) + 15/4 CH4(g)", "electronic energy, and free energy at 200, 300 and 400 °C with each gas at 1 bar, in eV": {"rev-vdW-DF2": [-3.92, -6.36, -6.82, -7.26], "r²SCAN+rVV10": [-3.89, -6.33, -6.79, -7.23], "optB88-vdW": [-3.87, -6.32, -6.78, -7.22], "RPBE": [-3.81, -6.25, -6.71, -7.15]}, "agreement": "The functionals agree on the sign at 300 °C, where they differ by up to 0.11 eV, or 2% of its mean size."}, "N2O": {"reaction": "1/2 Rh(s) + N2O(g) → 1/2 RhO2(s) + N2(g)", "electronic energy, and free energy at 200, 300 and 400 °C with each gas at 1 bar, in eV": {"rev-vdW-DF2": [-1.69, -1.63, -1.61, -1.59], "r²SCAN+rVV10": [-1.93, -1.86, -1.84, -1.83], "optB88-vdW": [-1.89, -1.82, -1.8, -1.79], "RPBE": [-1.31, -1.25, -1.23, -1.21]}, "agreement": "The functionals agree on the sign at 300 °C, where they differ by up to 0.61 eV, or 38% of its mean size."}}, "decomposition_in_the_gas": {"method": "Single points in Gaussian bases in our DFT code, on PBE0-D3(BJ) structures, for the single steps that a search with the learned potential OrbMol-v2 found likeliest. Saddles have transition-state theory's rates, and bonds that break without one a ceiling, from rejoining at every collision. The rates are for 10 Pa of the vapour in 100 Pa of N2, and are forward ones alone, so less is lost where the products rejoin. Surfaces, chains and routes of several steps aren't counted, and can be far faster. Against 5 measured rates of silanes' and aluminium alkyls' eliminations at high pressure, the rates were off by a mean factor of 18.1 in ωB97M-V, 19.8 in PBE0-D3(BJ) and 86.0 in r²SCAN-D4. As free-energy barriers, in ωB97M-V, 8 differences between them of over 0.2 eV (0.68 on average) were 29% off, and 100% had the right sign. So ωB97M-V missed our pass mark (tenfold, with differences under 50% off and 85% right in sign). No transition metal's rate was checked, nor the slowing at low pressure. These rates aren't in the simulation.", "Rh(C2H4)2(acac)": {"fastest_at_400_°C": "Rh(C2H4)2(acac) → Rh(C2H4)(acac) + C2H4", "log10 of a ceiling on the calculated channels' forward rate per second at 200, 300 and 400 °C": {"ωB97M-V": [1.4, 4.4, 6.1], "PBE0-D3(BJ)": [0.0, 3.3, 5.5], "r²SCAN-D4": [-1.6, 2.0, 4.5], "ωB97M(2)": [-1.4, 2.2, 4.6], "CCSD(T)": [-1.0, 2.5, 4.9]}}, "N2O": {"fastest_at_400_°C": "N2O → N2 + O", "doubts": ["Some of these results are doubtful; see the notes after them."], "log10 of a ceiling on the calculated channels' forward rate per second at 200, 300 and 400 °C": {"ωB97M-V": [-8.2, -5.2, -3.2], "PBE0-D3(BJ)": [-12.3, -8.5, -5.9], "r²SCAN-D4": [-14.2, -10.2, -7.3], "ωB97M(2)": [-8.5, -5.5, -3.4], "CCSD(T)": [-7.4, -4.6, -2.6]}, "notes_on_the_results": {"doubts": ["The fastest channel, N2O → N2 + O, needs a change of spin, so its real rate may be lower by many powers of ten."]}}}}, "simulated_growth": {"about": "Simulated every 25 °C. Growth is the metal's atoms a nm² in the last cycle, and counts from 0.15. It's unlimited, as in chemical vapour deposition, if it's over 30 or if a dose of the precursor by itself still deposits over a quarter as much after 200 to 1,900 s of it, on the shared steps, which lack any traps or routes that this cycle's add. That deposit may then still be changing, by tenfold or more. What one reactant deposits otherwise is named at about that share, and etching is a net loss of the metal. Such rates assume an endless supply of gas. Self-limited growth needn't be saturated, since the cycle may clear the residues that stop a reactant by itself. A window is where growth is self-limited, the metal's share of the deposit is within 9 at.% of the film's, the precursor doesn't go on depositing with its residues, and no foreign solid is named. One is named only if it's favoured at the end of every dose (in unlimited growth, of the precursor's), among the elements and the incomplete set of compounds, nearly all binary, that were calculated. The face also has to hold over one atom a nm² of each of its foreign elements, even if only in whole ligands, so a solid may be favoured within a window too. Of several, the one that gains most for each of its atoms is named, though another may be more stable. All four functionals put every checked deposition from a halide, a carbonyl or RuO4 too far uphill, by about half of its enthalpy's mean size, so a lack of growth, or etching, may be false even where they agree.", "doubt": "The precursor's carbon has no sink in the model's main runs, so any that stays shuts the face, and limits the growth by assumption. A lack of deposition by the precursor alone, or a window's upper end, is therefore no sign that it's stable. In the other limit, if its carbon can also become graphite with no barrier, which may be too easy, the precursor alone first goes on depositing at 150 °C in rev-vdW-DF2. Only bare C atoms and chains become graphite, so any other fragments can jam the face, and delay that by over 100 K. Whether rev-vdW-DF2 has a window rests on which adsorbates are assumed to crowd each other.", "rev-vdW-DF2": {"outcomes": {"50 to 125 °C": "no growth of Rh, with solid C favoured", "150 to 250 °C": "self-limited growth, with solid C favoured", "275 to 650 °C": "self-limited growth"}, "°C": [100, 150, 200, 250, 300, 350, 400], "Rh in a cycle": [0.0052, 0.2, 0.99, 1.5, 2.5, 3.2, 3.5], "Rh from the precursor alone, with no sink for its carbon": [0, 0, 0, 0, 0, 0, 0], "Rh from the precursor alone, if its residues can form solids, and its carbon graphite, with no barrier": [0.028, 0.38, 3.2, 44, 410, 2700, 13000], "still_changing_in_the_last_cycle": "175 to 225 °C", "C left in broken ligands by its first dose": [14, 13, 10, 9.7, 10, 10, 10], "at_125_°C_where_the_cycles_give_no_growth": {"left_on_each_nm2": {"O*": 7.2, "CH3C*": 4.2, "CH*": 3.6, "NO*": 0.34}, "most_limiting_step": "CHC* + O* → CHCO*, in the dose and purge of N2O. Its barrier on the bare face is 1.61 eV. Made ten times faster both ways, it raises the growth a few cycles later from 0.037 to 0.072, the most of 33 tried that pile up no residue. Over the last 20 of 200 more cycles the mean growth is 0.071 with that haste, and 0.037 without."}}, "r²SCAN+rVV10": {"outcomes": {"50 to 150 °C": "no growth of Rh, with solid C favoured", "175 to 275 °C": "self-limited growth, with solid C favoured", "300 to 650 °C": "self-limited growth"}, "°C": [100, 150, 200, 250, 300, 350, 400], "Rh in a cycle": [0, 0.043, 0.35, 1.9, 2.2, 2.9, 3.5], "Rh from the precursor alone, with no sink for its carbon": [0, 0, 0, 0, 0, 0.0064, 0.0066], "Rh from the precursor alone, if its residues can form solids, and its carbon graphite, with no barrier": [0.016, 0.027, 1.5, 25, 250, 1800, 8900], "still_changing_in_the_last_cycle": "200 °C", "C left in broken ligands by its first dose": [16, 15, 12, 12, 11, 11, 12], "at_150_°C_where_the_cycles_give_no_growth": {"left_on_each_nm2": {"O*": 5.6, "CH3C*": 5.6, "CH*": 2.2, "NO*": 1.2}, "most_limiting_step": "H* + O* → OH*, in the dose and purge of N2O. Its barrier on the bare face is 1.40 eV. Made ten times faster both ways, it raises the growth a few cycles later from 0.043 to 0.1, the most of 30 tried that pile up no residue. Over the last 20 of 200 more cycles the mean growth is 0.097 with that haste, and 0.042 without."}}, "optB88-vdW": {"outcomes": {"50 to 125 °C": "no growth of Rh, with solid C favoured", "150 to 225 °C": "self-limited growth, with solid C favoured", "250 to 650 °C": "self-limited growth"}, "°C": [100, 150, 200, 250, 300, 350, 400], "Rh in a cycle": [0.011, 0.41, 2.4, 2.1, 3.0, 4.0, 4.4], "Rh from the precursor alone, with no sink for its carbon": [0, 0, 0, 0.0062, 0.011, 0.013, 0.017], "Rh from the precursor alone, if its residues can form solids, and its carbon graphite, with no barrier": [0.0087, 0.78, 13, 170, 1400, 8500, 39000], "C left in broken ligands by its first dose": [15, 13, 12, 11, 11, 11, 11], "at_125_°C_where_the_cycles_give_no_growth": {"left_on_each_nm2": {"O*": 7.9, "CH3C*": 5.5, "CH*": 2.2, "CH3C(O)O*": 0.058}, "most_limiting_step": "C2H2* + O* → CHCHO*, in the dose and purge of N2O. Its barrier on the bare face is 1.52 eV. Made ten times faster both ways, it raises the growth a few cycles later from 0.075 to 0.17, the most of 35 tried that pile up no residue. Over the last 20 of 200 more cycles the mean growth is 0.17 with that haste, and 0.075 without."}}, "RPBE": {"outcomes": {"50 to 650 °C": "no growth of Rh"}, "°C": [100, 150, 200, 250, 300, 350, 400], "Rh in a cycle": [0, 0, 0, 0, 0, 0, 0], "Rh from the precursor alone, with no sink for its carbon": [0, 0, 0, 0, 0, 0, 0], "Rh from the precursor alone, if its residues can form solids, and its carbon graphite, with no barrier": [0, 0, 0, 0, 0, 0, 0], "C left in broken ligands by its first dose": [0, 0, 0, 0, 0, 0, 0], "at_400_°C_where_the_cycles_give_no_growth": {"left_on_each_nm2": {"O*": 6.8}}}, "rev-vdW-DF2, if every adsorbate crowds every other": {"50 to 125 °C": "no growth of Rh, with solid C favoured", "150 °C": "no growth of Rh", "175 to 200 °C": "self-limited growth, with solid C favoured", "225 to 400 °C": "no growth of Rh, with solid RhO2 favoured", "425 °C": "no growth of Rh", "450 to 650 °C": "self-limited growth"}}, "one_simulated_cycle": {"about": "Cycle 6 of rev-vdW-DF2's simulation at 350 °C, on each nm². Only the largest amounts are given.", "doses": [{"dose": "Rh(C2H4)2(acac)", "gases_given_off_less_taken_up": {"H2(g)": 13, "CO(g)": 6.0, "C2H4(g)": 4.7, "CO2(g)": 3.7, "Rh(C2H4)2(acac)(g)": -3.2, "H2O(g)": 1.4, "HCN(g)": 0.37}, "left_after_its_purge": {"C2*": 3.5, "C*": 1.7, "CHC*": 0.45, "CH*": 0.32}}, {"dose": "N2O", "gases_given_off_less_taken_up": {"N2O(g)": -28, "N2(g)": 28, "CO2(g)": 9.3, "NO(g)": 0.56, "H2O(g)": 0.34, "CO(g)": 0.34, "HCN(g)": 0.032}, "left_after_its_purge": {"O*": 8.3, "CN*": 0.36}}]}, "simulated_window_up_to_400_°C": {"rev-vdW-DF2": "275 to 400 °C", "r²SCAN+rVV10": "300 to 400 °C", "optB88-vdW": "250 to 400 °C", "RPBE": "none", "agreement": "The functionals disagree on whether there is one.", "rev-vdW-DF2, if every adsorbate crowds every other": "none", "rev-vdW-DF2, if the steps whose tops weren't found have no barrier": "275 to 400 °C", "what the precursor's own deposition leaves of each window if its carbon can also become graphite with no barrier": {"rev-vdW-DF2": "none", "r²SCAN+rVV10": "none", "optB88-vdW": "none"}, "caveat": "Within rev-vdW-DF2's window, a long dose of the precursor by itself favours solid C. It might go on decomposing on that solid, which the model can't show, so a real window may end far lower.", "solids_within_a_cycle": "At 350 °C rev-vdW-DF2 favours solid C after Rh(C2H4)2(acac), by 1.04 eV an atom; and RhO2 after N2O, by 0.07 eV an atom. The model keeps such atoms on top, for another dose to remove, so a real film may be less pure, or that solid.", "self-limited growth, without the window's other conditions": {"rev-vdW-DF2": "150 to 400 °C", "r²SCAN+rVV10": "175 to 400 °C", "optB88-vdW": "150 to 400 °C", "RPBE": "none"}}}